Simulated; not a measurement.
{"formula": "SrLa2Sc2O7", "space_group": "I4/mmm", "property": "effective masses", "method": {"name": "r²SCAN without spin–orbit coupling or phonons, as the bare bands' conductivity masses, averaged over each edge's carriers at 300 K", "program": "The DFT code and BoltzTraP2 26.3.1", "known_error": "In our tests against HSE06 with spin–orbit coupling, r²SCAN's mean masses were 8% off for the electrons of 12 semiconductors and 13% off for the holes of nine, which were mostly too light."}, "notes": ["A carrier's mass is the harmonic mean over directions.", "The distance to the next band is the least at one k-point, among the states within 0.1 eV of the edge.", "Coordinates of k are in the reciprocal axes of the conventional cell.", "The remaining notes are on the crystal's structure and ground state.", "The gap in r²SCAN is typically 20 to 30% too narrow, by our tests."], "structure": {"cell": {"a": 4.054, "c": 20.763}, "sites": [["Sr", "2a", 0, 0, 0], ["La", "4e", 0, 0, 0.1827], ["Sc", "4e", 0, 0, 0.4023], ["O", "2b", 0, 0, 0.5], ["O", "4e", 0, 0, 0.2926], ["O", "8g", 0, 0.5, 0.1073]], "relaxed_in": "r²SCAN", "starting_structure": "a calculated one from the Materials Project"}, "values": {"electron_mass_mₑ": 1.1, "electron_masses_by_direction_mₑ": {"in the ab plane": 0.89, "along c": 2.4}, "electron_density_of_states_mass_mₑ": 1.1, "effective_density_of_conduction_states_at_300_K_per_cm3": 2.8e+19, "conduction_bottom_at": "zone-boundary point k = (0, 0, 1)", "distance_to_the_next_conduction_band_eV": 0.55, "hole_mass_mₑ": 2.8, "hole_masses_by_direction_mₑ": {"in the ab plane": 4.1, "along c": 1.7}, "hole_density_of_states_mass_mₑ": 7.2, "effective_density_of_valence_states_at_300_K_per_cm3": 4.8e+20, "valence_top_at": "zone-boundary point k = (0.5, 0.5, 0)", "distance_to_the_next_valence_band_eV": 0.0}, "ground_state": {"method": "r²SCAN", "program": "dft", "energy_above_hull_meV_per_atom": 42, "magnetic_order": "none"}, "run_times": {"this_property": ["r²SCAN single point with band energies (12 atoms, 64 k-points, bands at 40 k-points): 17 s on 4 vCPUs (AMD EPYC).", "r²SCAN single point with band energies, 5 runs (12 atoms, 64 k-points): from 11 s (bands at 160 k-points) to 20 s (bands at 320 k-points) on 16 vCPUs (AMD EPYC), summing to 69 s.", "BoltzTraP2, band interpolation and Boltzmann transport (12 atoms, 6 bands, 621 irreducible k-points): 21 s on 4 vCPUs (AMD EPYC).", "Together these used 21 vCPU-minutes."]}}